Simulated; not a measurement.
{"formula": "K2AgTaS4", "space_group": "Fddd", "property": "relaxed structure and formation energy", "method": {"name": "r²SCAN+rVV10", "program": "dft", "known_error": "On compounds with a large volume per atom in our tests, it missed measured formation enthalpies by 0.06 eV per atom and volumes by 1.7% on average. Its competing phases and elements may have used any of our builds. Put on one zero, their energies agreed within 0.13 meV per atom in nine of ten, but about one magnetic run in fifty ended in another state."}, "notes": ["The values with spin–orbit coupling rest on a further run, with no atom moved. All the others leave it out.", "The hull is built from a list of measured and predicted phases of these elements, in the same method. Most of those were relaxed by a learned potential and then loosely by DFT, which in a few left the potential's cell as it was.", "In our tests the cohesive energies of 22 transition metals missed by 0.4 eV per atom on average, and a compound carries its elements' errors in proportion.", "The formation energy is relative to bcc K, fcc Ag, bcc Ta and orthorhombic S₈.", "r²SCAN+rVV10 puts Cu's and Ag's filled d levels too high, so such a compound's gap is typically 0.6 to 1.1 eV too narrow, and can close."], "caution": "Some of these results are doubtful; see the notes after them.", "structure": {"origin_choice": 2, "cell": {"a": 5.907, "b": 13.071, "c": 22.381}, "sites": [["K", "16g", 0.125, 0.125, 0.4434], ["Ag", "8a", 0.125, 0.125, 0.125], ["Ta", "8b", 0.125, 0.125, 0.625], ["S", "32h", 0.0889, 0.2704, 0.9343]], "relaxed_in": "r²SCAN+rVV10", "before_relaxation": {"source": "a measured one from the Crystallography Open Database", "space_group": "Fddd", "origin_choice": 2, "cell": {"a": 5.929, "b": 13.197, "c": 22.645}, "sites": [["K", "16g", 0.125, 0.125, 0.4441], ["Ag", "8a", 0.125, 0.125, 0.125], ["Ta", "8b", 0.125, 0.125, 0.625], ["S", "32h", 0.0856, 0.2717, 0.9333]]}}, "values": {"formation_energy_eV_per_atom": -1.183, "energy_above_hull_meV_per_atom": 0, "cohesive_energy_eV_per_atom": 4.39, "band_gap_eV": 2.73, "gap_is_direct": true, "least_direct_gap_eV": 2.73, "density_g_per_cm3": 3.81, "volume_Å3_per_atom": 27.0, "magnetic_order": "none", "formation_energy_with_spin_orbit_eV_per_atom": -1.182, "band_gap_with_spin_orbit_eV": 2.71, "least_direct_gap_with_spin_orbit_eV": 2.71, "dimensions_of_bonding": 3, "is_polar": false, "nearest_neighbours_Å": {"Ta–S": 2.29, "Ag–S": 2.55, "K–S": 3.31}, "neighbours": {"K": "8 S at 3.31 to 3.70 Å", "Ag": "4 S at 2.55 Å and 2 Ta at 2.95 Å [AgS₄ tetrahedron, angles 97 to 117°]", "Ta": "4 S at 2.29 Å and 2 Ag at 2.95 Å [TaS₄ tetrahedron, angles 107 to 113°]", "S": "1 Ta at 2.29 Å, 1 Ag at 2.55 Å (Ta–S–Ag 75°) and 4 K at 3.31 to 3.70 Å"}, "shortest_distances_of_other_pairs_Å": {"K–Ag": 3.9, "K–Ta": 3.9}, "lowest_mixture_of_other_formulas": [{"formula": "K3Ag3Ta2S8", "space_group": "C2/c", "share_of_atoms": 0.667, "formation_energy_eV_per_atom": -1.028, "structure_is_from": "the Materials Project"}, {"formula": "K3TaS4", "space_group": "Pnma", "share_of_atoms": 0.333, "formation_energy_eV_per_atom": -1.481, "structure_is_from": "the Materials Project"}], "energy_above_that_mixture_meV_per_atom": -4}, "measured": ["Measured at an unlisted temperature: a = 5.929 Å, b = 13.197 Å and c = 22.645 Å (Klepp and Gabl, European Journal of Solid State Inorganic Chemistry 34, 1119, 1997; COD 4027810). The relaxed volume is 2.5% smaller. In the measured cell, the relaxed fractional coordinates put every atom within 0.04 Å of its measured place.", "Measured: volume 27.69 Å³/atom (diffraction)."], "notes_on_the_results": {"notes": ["A learned potential took the relaxation's first steps, and DFT finished it. Its relaxation looked for no distortion of lower symmetry, except any that an order of spins or orbitals brings. A separate calculation of its harmonic phonons, in the same method, gave an imaginary mode. That may mean that the crystal would distort at 0 K. These values are for the structure as given.", "Through its 4 S, Ag shares edges with 2 Ta. Through its 4 S, Ta shares edges with 2 Ag. That count leaves out K.", "No other structure of this formula was found to lie lower.", "The relaxed crystal is itself among the listed phases, one from the Materials Project, and the Materials Project or the COD lists a sample in its space group.", "No moments survive from a start with parallel spins.", "The band gap is direct, at a point near k = (0.48, 0, 0). Here k is in the reciprocal axes of the conventional cell."]}, "run_times": {"relaxation_and_ground_state": ["r²SCAN+rVV10 single point (16 atoms, 20 k-points, spin-polarised): 3 s on one H100 GPU.", "r²SCAN+rVV10 single point, 2 runs (16 atoms): 5 s (20 k-points) and 18 s (120 k-points) on 4 vCPUs.", "r²SCAN+rVV10 relaxation (16 atoms, 20 k-points, 5 steps): 11 s on 4 vCPUs (AMD EPYC 9R45).", "r²SCAN+rVV10 single point with band energies, 3 runs (16 atoms, 20 k-points): from 14 s (bands at 42 k-points) to 25 s (bands at 25 k-points) on 4 vCPUs, summing to 56 s.", "r²SCAN+rVV10+SOC single point with band energies (16 atoms, 20 k-points, bands at 10 k-points): 3 s on one H100 GPU.", "Together these used 6.0 vCPU-minutes and 6 s of an H100."]}}